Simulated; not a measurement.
{"what": "The passage of one Ru atom through monolayer 1H-TaS₂ with one Ta vacancy.", "series": ["Metals through monolayer 1H-TaS₂ with one Ta vacancy (the metal changes)", "Ru through openings in monolayer 1H-TaS₂ (the opening changes)", "Ru through sheets with one metal vacancy (the sheet changes)"], "method": "Plane-wave PAW DFT in our DFT code, with a smooth cutoff about 450 eV, Gaussian smearing of 0.1 eV, a dipole correction and a search for lower electronic states at each minimum and top. Structures, and every value that names no other method, are from rev-vdW-DF2 on a shifted 2×2 k-mesh, at its own lattice constant. The values of r²SCAN+rVV10, RPBE are single points at those structures, and not their own minima or saddles. RPBE has no dispersion. In our tests r²SCAN+rVV10 made cells of this sheet magnetic with no guest, which is probably false and makes that method's values noisy. Each value under energies includes the change that rev-vdW-DF2 gave on a shifted 4×4 k-mesh. The periodic cell is neutral, with one guest, and the sheet free-standing, with no substrate, metal film or field. Energies are static, with no zero-point or thermal terms, and with collinear spin and no spin–orbit coupling.", "search": "The learned potential PET-MAD-S 1.6 proposed the structures: it dropped the atom on up to ten spots of each face (or of one, where they're alike) and put it at 16 random places in the sheet, all within 2.5 Å of the defect's middle, and relaxed 5 ways through, of which 1 had its minima relaxed in DFT. The minima and tops given here were then relaxed in rev-vdW-DF2, with every atom free and the cell fixed, the tops by a climbing elastic band. The atom was also dropped into the widest channel in rev-vdW-DF2 itself. The path is the lowest over all those hops, which may be joined through copies by symmetry. Hops that looked far lower than the highest weren't climbed. No path was tried on which the atom stays behind in place of one of the sheet's, so a lower route may exist.", "lab_check": "The barriers are unchecked, as we found no measured one for a metal's passage through a known opening. Against related measurements, mostly on supported sheets or bulk crystals, r²SCAN+rVV10 missed two of our marks. Taking a top under the free atom's energy plus 0.3 eV as passable, it gave 4 of 5 reported outcomes (3 of them inferred with DFT's help), but not the only one that was blocked, Au at bilayer silica. For K on graphene it gave a binding 46% (0.46 eV) stronger, and a height just over 7% lower, than those on graphite, against marks of 25% and 7%. It met our marks on 6 bond lengths in graphene's holes (1.2% off on average; 4 are EXAFS fits of N-doped carbon powders) and on adatoms' sites and magnetism (5 of 6 right, but not Co's site).", "known_errors": "The search can miss a lower path or minimum. A second one, with other random starts and twice the effort, moved 5 of 58 random cases' barriers by over 0.1 eV: one down by 0.4 eV (53%), and four up by 8 to 14%. Another learned potential led DFT to a barrier over 0.1 eV lower in 2 of 27 (by 4 to 5%), and to such a deeper minimum in 1 of 28 (by 7% of its binding). Cells about twice as large moved 10 barriers by 0.05 eV on average (1.5% of their mean, but 45% of the smallest), and their binding energies by up to 7%, though the cases that depend most on the k-mesh weren't among them. In 4 cases VASP, on the same structures, differed by up to 0.02 eV in the barrier (at most 8%) and up to 0.13 eV in the binding energy (29% of that one).", "definitions": "A minimum counts if the guest has pulled none of the sheet's atoms from its place and lies within 3.3 Å of the defect's axis, or else only where no other was found. A landing is the lowest such one that an atom dropped from that side relaxed into, which can lie within the sheet, or at which the proposed paths stopped at over 2.1 Å from the middle on that side, if the way from there has the same top. A barrier is the path's top over that landing, so it leaves out the energy to get away again afterwards. The binding energy is the free atom's and the empty sheet's, less that of the deepest minimum that counts, which needn't lie on the path. A height is over the sheet's middle plane, as that lies about the atom. The solid metal is hcp Ru.", "empty_sheet": {"cell": "S32Ta15", "unstrained_lattice_constant_A": 3.325, "faces_are_alike": true, "widest_straight_channel_radius_to_the_nuclei_A": 1.86, "cell_moment_muB": {"rev-vdW-DF2": 0.0, "r²SCAN+rVV10": 0.96, "RPBE": 0.0}, "work_function_of_the_upper_face_eV": 5.86, "about": "This is the lowest form that was found from starts near the plain cut. One whose atoms have hopped to other sites could be lower.", "largest_move_as_the_opening_relaxed_A": 0.86}, "free_atom_moment_muB": {"rev-vdW-DF2": 4.0, "r²SCAN+rVV10": 4.0, "RPBE": 4.0}, "outcome": "From above the atom relaxes as far as it does from below, so no barrier was found on the way in. What holds it back is the depth of its minimum. Another drop stopped further out, at a height of 2.2 Å and 5.0 eV higher in rev-vdW-DF2, and the hop in from there wasn't climbed. In rev-vdW-DF2 the opening holds the atom 6.3 eV more tightly than the perfect sheet does, so getting away costs more than passing.", "energies": {"barrier_from_above_eV": {"rev-vdW-DF2": 0.0}, "binding_energy_eV": {"rev-vdW-DF2": 11.64, "r²SCAN+rVV10": 11.39, "RPBE": 10.48}, "deepest_minimum_over_the_solid_metal_eV": {"rev-vdW-DF2": -4.48}, "deepest_minimum_over_an_adatom_on_the_perfect_sheet_eV": {"rev-vdW-DF2": -6.34, "r²SCAN+rVV10": -6.96, "RPBE": -6.38}}, "agreement": {"binding_energy": "The 3 functionals span 1.16 eV (10% of rev-vdW-DF2's value), and agree on the sign."}, "landing_from_above": {"height_A": -0.0, "nearest_neighbours_A": {"S": [2.42, 2.42, 2.42, 2.42, 2.42, 2.42], "Ta": [3.27, 3.27, 3.28, 3.28, 3.28, 3.29]}, "guest_hirshfeld_moment_muB": 0.0, "guest_bader_charge_e": 0.48, "sheet_bonds_opened": ["S–S from 2.12 to 3.10 Å", "S–S from 2.13 to 3.11 Å"], "largest_move_of_a_sheet_atom_A": 0.83, "cell_moment_muB": {"rev-vdW-DF2": 0.0, "r²SCAN+rVV10": 0.9, "RPBE": 0.27}, "work_function_of_the_upper_face_eV": 6.05}, "structures": {"about": "Cartesian positions in Å, from rev-vdW-DF2, of the guest and of 24 of the sheet's atoms about its way.", "cell": [[13.302, 0.0, 0.0], [-6.651, 11.52, 0.0], [0.0, 0.0, 17.0]], "empty": ["S 1.64 -0.95 1.35", "S 1.39 -0.86 -0.76", "Ta -1.85 3.03 -0.14", "S -0.05 1.65 0.78", "S 0.00 1.89 -1.33", "S -1.63 4.79 1.53", "Ta 1.71 -3.12 0.14", "S 3.33 -3.81 -1.53", "Ta 3.54 0.04 0.10", "S 4.96 -0.98 -1.55", "Ta 1.81 3.04 -0.10", "S 3.31 1.97 1.58", "S 3.36 1.88 -1.58", "S 1.63 4.79 1.55", "S -4.95 -0.94 1.52", "S -3.30 -3.82 -1.52", "Ta -3.27 -0.07 -0.10", "S -1.78 -1.04 1.64", "S -1.80 -1.02 -1.65", "S -3.28 1.90 1.48", "S -3.36 1.91 -1.67", "Ta -1.69 -2.81 0.10", "S -0.03 -3.86 1.66", "S 0.01 -3.79 -1.48"], "landing_from_above": ["Ru 0.00 0.00 0.00", "S 1.61 -0.93 1.55", "S 1.61 -0.93 -1.55", "Ta -1.62 2.84 0.00", "S 0.00 1.86 1.55", "S 0.00 1.86 -1.55", "S -1.67 4.79 1.56", "Ta 1.65 -2.84 0.00", "S 3.31 -3.83 -1.57", "Ta 3.28 -0.01 0.00", "S 4.98 -0.95 -1.56", "Ta 1.64 2.85 0.00", "S 3.31 1.91 1.55", "S 3.31 1.91 -1.55", "S 1.67 4.79 1.57", "S -4.98 -0.95 1.56", "S -3.31 -3.84 -1.57", "Ta -3.27 -0.02 0.00", "S -1.61 -0.93 1.55", "S -1.61 -0.93 -1.55", "S -3.32 1.92 1.54", "S -3.32 1.92 -1.54", "Ta -1.65 -2.84 0.00", "S 0.00 -3.83 1.55", "S 0.00 -3.83 -1.55"]}, "run_times": ["relaxation with rev-vdW-DF2 in our DFT code (3 atoms): 9 s on 8 vCPUs (AMD EPYC).", "starting structures, relaxed by the learned potential PET-MAD-S 1.6 (47 atoms): 48 s on 4 vCPUs (AMD EPYC).", "rev-vdW-DF2 relaxations in our DFT code, with searches for lower electronic states, 27 runs (47 to 48 atoms): 83 to 540 s each on 16 vCPUs (AMD EPYC).", "a search for resting places and paths, by the learned potential PET-MAD-S 1.6 (48 atoms): 159 s on 8 vCPUs (AMD EPYC).", "single points in our DFT code, with searches for lower electronic states, by rev-vdW-DF2, r²SCAN+rVV10, RPBE, 3 runs (1 to 48 atoms): 52 to 1,909 s each on 16 vCPUs (AMD EPYC).", "rev-vdW-DF2 relaxation of the solid metal in our DFT code (2 atoms): 9 s on 8 vCPUs (AMD EPYC)."]}